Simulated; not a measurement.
{"formula": "Rb2TcCl4F2", "space_group": "C2/m", "property": "orbital make-up of the electronic states", "method": {"name": "r²SCAN+rVV10, with Löwdin's projections of the states", "program": "our DFT code", "known_error": "In our tests on 61 crystals, our DFT code and VASP agreed within 0.05 eV on a centre and 1 point on a share nine times in ten, but another choice of orbitals often changes a share by 10 to 60% of itself, and typically moves a centre by 0.1 eV, or by 0.3 for an early metal's d and 0.7 for a metal's p."}, "notes": ["Our DFT code projects the states on free atoms' orbitals, made orthogonal by Löwdin's method, and our own script averages over energy, so counts and shares are approximate.", "A shell's centre is the mean energy of the middle 80% of its filled states, over all its element's atoms, and its marks are the means around their 10% and 90% points. Its count includes its share of the bonds, so a formally empty shell has one too.", "What a shell has below the lowest energy that is counted, as in the 2s bands of N, O and F, is left out, so its count can be short.", "Energies are from the valence-band top, and states are counted down to −12 eV, or −17 for Rb 4p. A shell may have gaps between its marks, so its centre is a mean and needn't be a level. Weight in a distant band can pull a mark far out, and the centre too.", "The shares of the highest filled and the lowest empty state are means over any states that are degenerate with them. Those within 0.3 eV can differ, since a flatter band nearby can outweigh that state.", "The rest of the states lies in shells that aren't named, such as most elements' outer s, or in no orbital, as between the atoms. Most metals' empty p shells aren't projected on, so their neighbours' counts and shares take in part of that weight.", "These states are calculated without spin–orbit coupling, which would split Rb 4p.", "The remaining notes are on the crystal's structure and ground state.", "Without a U, the gap in r²SCAN+rVV10 of a compound with moments on an open d shell can be several times too narrow.", "r²SCAN+rVV10 can choose the wrong magnetic order, or give one to a crystal that really has none."], "structure": {"cell": {"a": 11.186, "b": 6.862, "c": 5.602, "beta": 101.32}, "sites": [["Rb", "4i", 0.3306, 0, 0.6742], ["Tc", "2a", 0, 0, 0], ["Cl", "8j", 0.0947, 0.2448, 0.8056], ["F", "4i", 0.1399, 0, 0.2668]], "relaxed_in": "r²SCAN+rVV10", "starting_structure": "a calculated one from the Alexandria database"}, "values": {"filled_shells": {"Rb 4p": {"electrons_per_atom": 6.0, "centre_eV": -9.21, "lower_mark_eV": -9.3, "upper_mark_eV": -9.1}, "Tc 4d": {"electrons_per_atom": 4.9, "centre_eV": -3.01, "lower_mark_eV": -5.2, "upper_mark_eV": -0.1}, "Cl 3p": {"electrons_per_atom": 5.5, "centre_eV": -2.26, "lower_mark_eV": -4.2, "upper_mark_eV": -1.1}, "F 2p": {"electrons_per_atom": 5.6, "centre_eV": -3.77, "lower_mark_eV": -5.4, "upper_mark_eV": -1.9}}, "shares_within_0.3_eV_of_the_valence_band_top_percent": {"Tc 4d": 54, "Cl 3p": 28, "F 2p": 16, "the rest": 2}, "shares_within_0.3_eV_of_the_conduction_band_bottom_percent": {"Tc 4d": 78, "Cl 3p": 19, "the rest": 3}, "shares_of_the_highest_filled_state_percent": {"Tc 4d": 50, "Cl 3p": 34, "F 2p": 14, "the rest": 1}, "shares_of_the_lowest_empty_state_percent": {"Tc 4d": 79, "Cl 3p": 17, "the rest": 4}}, "ground_state": {"method": "r²SCAN+rVV10", "program": "our DFT code", "energy_above_hull_meV_per_atom": 45, "magnetic_order": "antiferromagnetic"}, "notes_on_the_results": {"notes": ["The highest energy at which Rb 4p holds most of the states is −9.11 eV, and the next band begins 3.35 eV above that."]}, "run_times": {"this_property": ["Our DFT code, r²SCAN+rVV10 single point with density of states (18 atoms, 48 k-points, 504-point k-mesh for the density of states, spin-polarised): 2.7 min on 16 vCPUs (Intel Xeon)."]}}